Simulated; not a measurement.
{"formula": "Cs4La3BiS8", "space_group": "R-3m", "property": "band gap", "method": {"name": "HSE06, without phonons or spin–orbit coupling, but for the values that name the coupling", "program": "dft", "known_error": "In our tests on 56 compounds of Tl, Pb or Bi, HSE06 without spin–orbit coupling missed the measured gap by 0.5 eV on average, and was usually too wide."}, "notes": ["Whether the gap is direct is left open, since the calculated cell is nearly 4 copies of a smaller one, whose bands it folds together.", "The change that spin–orbit coupling makes to the gap is from HSE06 made self-consistent with it.", "In our tests on 16 gaps under 4 eV, HSE06 with the coupling was 0.2 eV narrower than measured on average, and it can be 1 eV narrower in an ionic crystal."], "structure": {"cell": {"a": 8.545, "c": 24.095}, "sites": [["Cs", "3a", 0, 0, 0], ["Cs", "9e", 0.5, 0, 0], ["La", "9d", 0.5, 0, 0.5], ["Bi", "3b", 0, 0, 0.5], ["S", "6c", 0, 0, 0.23], ["S", "18h", 0.1647, 0.8353, 0.5633]], "relaxed_in": "r²SCAN+rVV10", "starting_structure": "a calculated one from the Alexandria database"}, "values": {"band_gap_eV": 3.1, "gap_type": null, "least_direct_gap_eV": null, "band_gap_with_spin_orbit_eV": 2.79}, "ground_state": {"method": "r²SCAN+rVV10", "program": "dft", "energy_above_hull_meV_per_atom": 2, "band_gap_eV": 2.64, "band_gap_with_spin_orbit_eV": 2.4, "magnetic_order": "none"}, "run_times": {"this_property": ["HSE06 single point with band energies (16 atoms, 25 k-points, bands at 3 k-points): 33 s on 16 vCPUs (Intel Xeon).", "HSE06 single point (16 atoms, 2×2×2 k-mesh): 16 s on 16 vCPUs (Intel Xeon).", "HSE06+SOC single point (16 atoms, 2×2×2 k-mesh): 31 s on 16 vCPUs (AMD EPYC).", "Together these used 21 vCPU-minutes."]}}